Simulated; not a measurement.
{"formula": "Ba3Al3N5", "space_group": "P-1", "property": "refractive index and optical absorption", "method": {"name": "r²SCAN by independent particles, moved to HSE06's gap, without excitons, local fields, phonons or spin–orbit coupling", "program": "dft", "known_error": "In our tests on 54 crystals with direct gaps over 1.2 eV, it missed the refractive index measured below the gap by 3% on average, while Abbe numbers were about a quarter too high, and absorption near the edge was often only half the measured."}, "notes": ["The onsets share the error of HSE06's gap. In our tests on 150 semiconductors to which it gave 1 to 4 eV, HSE06 missed the measured gap by 0.3 eV on average, and was up to about 1 eV too narrow in ionic ones.", "Coordinates of k are in the reciprocal axes of the conventional cell.", "The remaining notes are on the crystal's structure and ground state.", "The gap in r²SCAN is typically 20 to 30% too narrow, by our tests."], "values": {"refractive_index_at_long_wavelengths": 2.3, "electronic_permittivity": 5.3, "refractive_index_at_589_nm": 2.41, "refractive_index_at_589_nm_by_polarisation": {"at 43° from b": 2.33, "at 46° from a": 2.4, "at 33° from c": 2.51}, "birefringence_at_long_wavelengths": 0.137, "birefringence_at_589_nm": 0.183, "abbe_number": 14, "onset_of_direct_absorption_at_1_per_μm_eV": 2.96, "onset_above_band_gap_eV": 0.16, "onset_of_direct_absorption_at_10_per_μm_eV": 3.74, "direct_absorption_at_589_nm_per_μm": 0, "efficiency_of_an_ideal_solar_cell_0.5_μm_thick_by_direct_absorption_percent": 4.3}, "structure": {"cell": {"a": 5.876, "b": 7.566, "c": 8.786, "alpha": 108.76, "beta": 100.74, "gamma": 96.78}, "sites": [["Ba", "2i", 0.1625, 0.1581, 0.217], ["Ba", "2i", 0.1647, 0.3558, 0.882], ["Ba", "2i", 0.3096, 0.9285, 0.6107], ["Al", "2i", 0.1966, 0.47, 0.5806], ["Al", "2i", 0.4017, 0.6077, 0.2933], ["Al", "2i", 0.4157, 0.8195, 0.9772], ["N", "2i", 0.1317, 0.5475, 0.39], ["N", "2i", 0.2806, 0.0154, 0.9223], ["N", "2i", 0.3142, 0.7185, 0.1314], ["N", "2i", 0.3189, 0.2438, 0.5448], ["N", "2i", 0.4361, 0.6115, 0.7812]], "relaxed_in": "r²SCAN", "starting_structure": "a calculated one from the Materials Project"}, "ground_state": {"method": "r²SCAN", "program": "dft", "energy_above_hull_meV_per_atom": 42, "magnetic_order": "none"}, "notes_on_the_results": {"notes": ["Every transition is moved up by 0.71 eV, which makes the least direct gap 2.94 eV, as in HSE06. The band gap in HSE06 is 2.80 eV, and without phonons nothing is absorbed between the two.", "The transition across r²SCAN's least direct gap, at the zone-boundary point k = (0, 0.5, −0.5), is weak: its Kane energy 2|p|²/m is 0.17 eV, as a mean over polarisations. The first transition at that point whose mean Kane energy is 1 eV or more lies 2.30 eV higher.", "Some polarisation reaches 1 per μm at 2.94 eV, and at 3.23 eV all of them do, a spread of 0.29 eV. The first polarisation lies along c and the last at 36° from a, 65° apart.", "Up to 10 eV, the mean ε₂, smoothed, has a peak of 6.4 at 7.2 eV.", "Sunlight (AM1.5G) offers 3.1 mA/cm² above the band gap of 2.80 eV, of which a film 500 nm thick on a mirror, with no reflection at its front, absorbs 1.9 by direct transitions. With only the radiative loss of a perfect absorber with that gap, a film's efficiency would be 4.3%."]}, "run_times": {"this_property": ["HSE06 single point with band energies (22 atoms, 36 k-points, bands at 9 k-points): 36 s on 16 vCPUs (AMD EPYC).", "r²SCAN single point with independent-particle optics, 2 runs (22 atoms, 54 k-points): 15 s (1 k-point for the optics, 63 empty bands) and 3.9 min (103 empty bands) on 16 vCPUs (AMD EPYC).", "Together these used 75 vCPU-minutes."]}}